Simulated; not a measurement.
{"formula": "CsNiScS3", "space_group": "P2_1/m", "property": "altermagnetism and spin splitting", "method": {"name": "r²SCAN+rVV10", "program": "dft", "known_error": "Its classing of a given order agreed with a second analysis for all 137 antiferromagnets in our tests, so it is as sure as the calculated order and structure."}, "notes": ["These values belong to the calculated collinear order, which may well not be the real one, and another order would have others.", "The remaining notes are on the crystal's structure and ground state.", "Without a U, r²SCAN+rVV10 can turn an insulating sulfide or selenide with moments into a metal, as r²SCAN did GaV₄S₈ in our tests, though most such metals had no gap in HSE06 either.", "r²SCAN+rVV10 can give a metal moments that are too large, or that the real one lacks, and can choose the wrong order."], "caution": "The crystal's structure or ground state is in some doubt; see the notes after the results.", "values": {"is_altermagnet": false, "largest_spin_moment_within_a_sphere_μB": 1.1}, "structure": {"cell": {"a": 9.13, "b": 3.765, "c": 9.434, "beta": 113.84}, "sites": [["Cs", "2e", 0.2184, 0.25, 0.2468], ["Ni", "2e", 0.0784, 0.25, 0.5998], ["Sc", "2e", 0.6665, 0.25, 0.1354], ["S", "2e", 0.1341, 0.25, 0.854], ["S", "2e", 0.5182, 0.25, 0.8452], ["S", "2e", 0.815, 0.25, 0.4475]], "relaxed_in": "r²SCAN+rVV10", "starting_structure": "a calculated one from the Alexandria database"}, "ground_state": {"method": "r²SCAN+rVV10", "program": "dft", "energy_above_hull_meV_per_atom": 62, "magnetic_order": "antiferromagnetic", "kind_of_order_is_decided_in_this_method": false}, "notes_on_the_results": {"notes": ["In the calculated order, spins are parallel out to 7.53 Å, and opposed in all of the Ni–Ni pairs at 8.45 Å and in none at 8.53 Å. The real crystal's pattern can be another.", "It isn't an altermagnet, since a translation takes one spin's atoms to the other's, which makes the two spins' bands the same at every k-point. None of the orders that were searched is one.", "The remaining notes are on the crystal's structure and ground state.", "The magnetic order is undecided, since the lowest states are too close to rank with confidence."]}}